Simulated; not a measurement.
{"formula": "LuYO3", "space_group": "P6_3/mmc", "property": "electric field gradients and quadrupole couplings", "method": {"name": "r²SCAN", "program": "dft", "known_error": "In our tests on 74 crystals, 83 quadrupole couplings of various elements lay typically 10% from the measured ones, and within 25% four times in five, though small ones can be far off."}, "notes": ["The gradients are for atoms at rest. Vzz is the tensor's principal value of largest size. A coupling is the size of eQVzz/h, for the isotope's tabulated quadrupole moment Q (Stone, IAEA, INDC(NDS)-0833, 2021). A site's number counts its element's sites in the structure's order.", "Spin–orbit coupling is left out, which can move the gradients at and beside Lu. In our tests it moved some heavy elements' by next to nothing, and Bi's in Bi₂Se₃ by over half.", "The remaining notes are on the crystal's structure and ground state.", "The gap in r²SCAN is typically 20 to 30% too narrow, by our tests."], "caution": "The crystal's structure or ground state is in some doubt; see the notes after the results.", "values": {"sites": {"Lu": {"Vzz_1e21_V_per_m2": -21.8, "asymmetry": 0.0, "isotope": "175Lu", "quadrupole_coupling_size_MHz": 1839, "highest_NQR_line_MHz": 394}, "Y": {"Vzz_1e21_V_per_m2": 13.6, "asymmetry": 0.0}, "O1": {"Vzz_1e21_V_per_m2": -1.03, "asymmetry": 0.0, "Vzz_axis": "along c", "isotope": "17O", "quadrupole_coupling_size_MHz": 0.639, "highest_NQR_line_MHz": 0.192}, "O2": {"Vzz_1e21_V_per_m2": -1.19, "asymmetry": 0.0, "Vzz_axis": "along c (towards a neighbouring Lu)", "isotope": "17O", "quadrupole_coupling_size_MHz": 0.735, "highest_NQR_line_MHz": 0.221}}}, "structure": {"cell": {"a": 3.648, "c": 12.694}, "sites": [["Lu", "2c", "1/3", "2/3", 0.25], ["Y", "2a", 0, 0, 0], ["O", "2b", 0, 0, 0.25], ["O", "4f", "1/3", "2/3", 0.0782]], "relaxed_in": "r²SCAN", "starting_structure": "a calculated one from the Materials Project"}, "ground_state": {"method": "r²SCAN", "program": "dft", "energy_above_hull_meV_per_atom": 75, "magnetic_order": "none"}, "notes_on_the_results": {"notes": ["By Löwdin's projections, O1's p orbital along the axis of Vzz holds 1.69 electrons, and the two across it 1.65 each on average; O2's p orbital along the axis of Vzz holds 1.69 electrons, and the two across it 1.68 each on average. These counts move charge from anions to cations, so they compare only between sites with like neighbours, and to about 0.03 electron. In our tests an imbalance of under 0.2 electron followed the gradient poorly.", "The remaining notes are on the crystal's structure and ground state.", "Another structure of this formula, one built by analogy with a form of TmYO₃, in space group C2, lies 73 meV per atom below the crystal."]}, "run_times": {"this_property": ["r²SCAN single point with electric field gradients (10 atoms, 300 k-points): 8 s on 4 vCPUs (AMD EPYC).", "r²SCAN single point (10 atoms, 300 k-points): 10 s on 4 vCPUs (AMD EPYC).", "Together these used 72 vCPU-seconds."]}}